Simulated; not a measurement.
{"formula": "KTl3U2Te6", "space_group": "C2/m", "property": "band gap", "method": {"name": "HSE06, without phonons or spin–orbit coupling", "program": "dft", "known_error": "We have no test on such magnets, and in our tests on four magnetic dioxides of actinides HSE06 missed the measured gap by 0.3 eV on average."}, "notes": ["Spin–orbit coupling, which is left out, may narrow this gap.", "In our tests on 202 insulators with thallium, it took 0.15 eV off the gap in the median, and up to 1.0.", "HSE06's band edges were sought on its k-mesh, at points where the ground state's bands lie at or near their edges, and where its own levels pointed to a narrower gap. So a place that symmetry doesn't fix is usually taken from those bands, and is only rough.", "HSE06 with spin–orbit coupling isn't set up here for magnets.", "Coordinates of k are in the reciprocal axes of the conventional cell.", "The remaining notes are on the crystal's structure and ground state.", "A partly filled 5f shell has several states in r²SCAN, and a calculation can end in one that is up to 0.1 eV per atom above the lowest, with another gap and another ranking of the magnetic orders.", "The ground state's moments on uranium are the spins alone, without the orbital moments that spin–orbit coupling brings. The real moments on uranium, and their order, may be quite different, or they may vanish.", "r²SCAN+rVV10 can choose the wrong magnetic order, or give one to a crystal that really has none."], "values": {"band_gap_eV": 1.05, "gap_type": "indirect", "valence_top_at": "zone-boundary point k = (1, 0, −0.5)", "conduction_bottom_at": "near k = (0.03, 0.44, −0.07)", "least_direct_gap_eV": 1.16, "least_direct_gap_at": "zone-boundary point k = (0, 0, 0.5)", "band_gap_with_spin_orbit_eV": null}, "structure": {"cell": {"a": 20.582, "b": 4.543, "c": 9.655, "beta": 105.3}, "sites": [["K", "2a", 0, 0, 0], ["Tl", "2c", 0, 0, 0.5], ["Tl", "4i", 0.3444, 0, 0.1691], ["U", "4i", 0.3298, 0, 0.6712], ["Te", "4i", 0.1738, 0, 0.5606], ["Te", "4i", 0.1773, 0, 0.1153], ["Te", "4i", 0.4761, 0, 0.7317]], "relaxed_in": "r²SCAN+rVV10", "starting_structure": "a calculated one from the Alexandria database"}, "ground_state": {"method": "r²SCAN+rVV10", "program": "dft", "energy_above_hull_meV_per_atom": 39, "band_gap_eV": 0.45, "magnetic_order": "antiferromagnetic"}, "run_times": {"this_property": ["HSE06 single point with band energies, 2 runs (12 atoms, 25 k-points, bands at 8 k-points, spin-polarised): 13 to 18 min each on 16 vCPUs (AMD EPYC).", "PBEsol+U single point, 2 runs (12 atoms, 10 k-points, spin-polarised): 13 to 54 s each on 4 vCPUs (AMD EPYC).", "PBEsol+U search for the lowest filling of the orbitals (12 atoms, 10 k-points, spin-polarised, light settings): 61 s on 4 vCPUs (AMD EPYC).", "Together these used 8.4 vCPU-hours."]}}